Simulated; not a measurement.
{"formula": "Cs3Ce2BiSe6", "space_group": "C2/m", "property": "effective masses", "method": {"name": "r²SCAN+rVV10 without spin–orbit coupling or phonons, as the bare bands' conductivity masses, averaged over each edge's carriers at 300 K", "program": "The DFT code and BoltzTraP2 26.3.1"}, "notes": ["A carrier's mass is the harmonic mean over directions.", "The distance to the next band is the least at one k-point, among the states within 0.1 eV of the edge.", "A density-of-states mass is that of one band with both spins which would hold as many carriers.", "Spin–orbit coupling on its heavy atoms can change the masses markedly.", "The moments are held in their order, which a real crystal may have lost at 300 K. Another order, even of nearly the same energy, can halve or double a heavy mass.", "Values are capped at 50 mₑ. A heavier mass is only rough, and the interpolation's noise can make it far too light.", "Coordinates of k are in the reciprocal axes of the conventional cell.", "The remaining notes are on the crystal's structure and ground state.", "r²SCAN leaves the 4f electron of trivalent Ce at the Fermi level, which can make an insulator a metal. A partly filled 4f shell has several states in r²SCAN, and a calculation can end in one that is up to 0.1 eV per atom above the lowest.", "The ground state leaves out spin–orbit coupling, which may narrow or close its gap.", "r²SCAN+rVV10 can choose the wrong magnetic order, or give one to a crystal that really has none."], "caution": "Some of these results are doubtful; see the notes after them.", "values": {"electron_mass_mₑ": 32, "electron_masses_by_direction_mₑ": {"at 3° from a": 23, "along b": 26, "at 3° from the normal to the ab plane": "over 50"}, "electron_density_of_states_mass_mₑ": 13, "effective_density_of_conduction_states_at_300_K_per_cm3": 1.1e+21, "conduction_bottom_at": "zone-boundary point k = (0.5, 0.5, 0)", "distance_to_the_next_conduction_band_of_its_spin_eV": 0.0, "distance_to_the_conduction_bottom_of_the_other_spin_eV": 0.28, "hole_mass_mₑ": "over 50", "hole_masses_by_direction_mₑ": {"along a": "over 50", "along b": "over 50", "normal to the ab plane": "over 50"}, "hole_density_of_states_mass_mₑ": 15, "effective_density_of_valence_states_at_300_K_per_cm3": 1.5e+21, "valence_top_at": "zone-boundary point k = (0, 0, 0.5)", "distance_to_the_next_valence_band_of_its_spin_eV": 0.0, "distance_to_the_valence_top_of_the_other_spin_eV": 1.55}, "structure": {"cell": {"a": 7.583, "b": 13.132, "c": 8.689, "beta": 106.9}, "sites": [["Cs", "2a", 0, 0, 0], ["Cs", "4g", 0, 0.3339, 0], ["Ce", "4h", 0, 0.1668, 0.5], ["Bi", "2d", 0, 0.5, 0.5], ["Se", "4i", 0.2325, 0, 0.6924], ["Se", "8j", 0.2299, 0.3343, 0.6924]], "relaxed_in": "r²SCAN+rVV10", "starting_structure": "a calculated one from the Alexandria database"}, "ground_state": {"method": "r²SCAN+rVV10", "program": "dft", "energy_above_hull_meV_per_atom": 0, "magnetic_order": "ferromagnetic", "kind_of_order_is_decided_in_this_method": false}, "notes_on_the_results": {"notes": ["Electrons, whose edge lies at the zone-boundary point k = (0.5, 0.5, 0): 23.0 mₑ at 3° from a, 25.5 along b and 92 at 3° from the normal to the ab plane, with a harmonic mean of 32.1. Their density-of-states mass, that of one band with both spins which would hold as many carriers as all their valleys do, is 12.6 mₑ. At the edge's own wavevector, the next band of its spin lies 0.08 eV higher. Among the states within 0.1 eV of the edge, that vertical distance falls to zero. The other spin's edge lies about 0.28 eV higher.", "Holes, whose edge lies at the zone-boundary point k = (0, 0, 0.5): 70 mₑ along a, 72 along b and 5200 normal to the ab plane, with a harmonic mean of 110. Their density-of-states mass, that of one band with both spins which would hold as many carriers as all their valleys do, is 15.4 mₑ. At the edge's own wavevector, the next band of its spin lies 0.08 eV lower. Among the states within 0.1 eV of the edge, that vertical distance falls to zero. The other spin's edge lies about 1.55 eV lower.", "HSE06 puts the conduction bottom at zone-boundary point k = (0, 1, 0), so the electrons' masses may differ from these.", "HSE06 puts the valence top near k = (0, 0.67, 0.5), so the holes' masses may differ from these.", "The gap of these bands, 0.94 eV, is well under HSE06's, 3.13, so their edges may be other states than the real ones, or have other shapes.", "The conduction band may be cerium's 4f, which r²SCAN misplaces.", "The remaining notes are on the crystal's structure and ground state.", "The magnetic order is undecided, since the states that were compared may fill their orbitals differently.", "Beside the open 4f shell of trivalent Ce, the gap in r²SCAN+rVV10 usually opens at the 4f levels, and one of this size was typically a third of HSE06's in our tests."], "on_the_method": {"known_error": "We have no test on magnets or on bands as narrow as its electrons' and holes', whose masses depend strongly on the functional, and whose real carriers often hop as small polarons."}}, "run_times": {"this_property": ["r²SCAN+rVV10 single point with band energies, 5 runs (12 atoms, 100 k-points, spin-polarised): from 2.0 min (bands at 1 k-point) to 3.7 min (bands at 161 k-points) on 16 vCPUs (Intel Xeon), summing to 14 min.", "BoltzTraP2, band interpolation and Boltzmann transport (12 atoms, 12 bands, 173 irreducible k-points): 6 s on 4 vCPUs (AMD EPYC).", "Together these used 3.8 vCPU-hours."]}}